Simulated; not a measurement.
{"formula": "CsScSnCl6", "space_group": "P312", "property": "refractive index and optical absorption", "method": {"name": "r²SCAN+rVV10 by independent particles, moved to HSE06's gap, without excitons, local fields, phonons or spin–orbit coupling", "program": "dft", "known_error": "In our tests on 54 crystals with direct gaps over 1.2 eV, it missed the refractive index measured below the gap by 3% on average, while Abbe numbers were about a quarter too high, and absorption near the edge was often only half the measured."}, "notes": ["The onsets rest on HSE06's gap, which is too narrow in such halides, and leave out excitons, which lower a real edge and so take back part of that error. In our tests on five, that gap lay from 1.5 eV under the measured edge of absorption to 0.3 above it.", "Coordinates of k are in the reciprocal axes of the conventional cell.", "The remaining notes are on the crystal's structure and ground state.", "The gap of a halide in r²SCAN+rVV10 is typically 25 to 35% too narrow, by our tests."], "caution": "Some of these results are doubtful; see the notes after them.", "values": {"refractive_index_at_long_wavelengths": 1.77, "electronic_permittivity": 3.14, "refractive_index_at_589_nm": 1.82, "refractive_index_at_589_nm_by_polarisation": {"across c": 1.85, "along c": 1.76}, "birefringence_at_long_wavelengths": 0.071, "birefringence_at_589_nm": 0.091, "abbe_number": 19, "onset_of_direct_absorption_at_1_per_μm_eV": 4.24, "onset_above_band_gap_eV": 0.02, "onset_of_direct_absorption_at_10_per_μm_eV": 4.24, "direct_absorption_at_589_nm_per_μm": 0, "efficiency_of_an_ideal_solar_cell_0.5_μm_thick_by_direct_absorption_percent": 0.0}, "structure": {"cell": {"a": 7.008, "c": 7.375}, "sites": [["Cs", "1a", 0, 0, 0], ["Sc", "1d", "1/3", "2/3", 0.5], ["Sn", "1f", "2/3", "1/3", 0.5], ["Cl", "6l", 0.0347, 0.3881, 0.3019]], "relaxed_in": "r²SCAN+rVV10", "starting_structure": "a calculated one from the Alexandria database"}, "ground_state": {"method": "r²SCAN+rVV10", "program": "dft", "energy_above_hull_meV_per_atom": 60, "magnetic_order": "none"}, "notes_on_the_results": {"notes": ["Every transition is moved up by 0.94 eV, which makes the least direct gap 4.24 eV, as in HSE06. The band gap in HSE06 is 4.21 eV, and without phonons nothing is absorbed between the two.", "The transition across r²SCAN+rVV10's least direct gap, at a point near k = (0.67, −0.33, 0.33), is weak: its Kane energy 2|p|²/m is 0.97 eV, as a mean over polarisations (1.5 across c and 0.00 along c). That is summed over the 2 transitions within about 0.03 eV of the lowest. The first transition at that point whose mean Kane energy is 1 eV or more lies 1.19 eV higher. But absorption is strong just above that gap, so the transition across the least direct gap doesn't describe the edge.", "Some polarisation reaches 1 per μm at 4.24 eV, but from 4.55 to 4.98 eV none does, and only at 5.02 eV do they all. By axis, it is first reached at 4.24 eV across c and 4.98 eV along c. In between, the strongest absorption falls back to 0.00 per μm, at 4.77 eV.", "Up to 11 eV, the mean ε₂, smoothed by 0.1 eV, has 5 peaks, of which the lowest in energy and the most prominent are 1.3 at 5.1 eV, 5.2 at 6.0 eV, 2.4 at 6.7 eV and 6.5 at 7.9 eV.", "A weaker band lies below the main absorption, and the onset at 1 per μm may be either's."]}, "run_times": {"this_property": ["HSE06 single point with band energies (9 atoms, 3×3×3 k-mesh, bands at 5 k-points): 13 s on 16 vCPUs (AMD EPYC).", "r²SCAN+rVV10 single point with independent-particle optics (9 atoms, 4×4×4 k-mesh, 97 bands, k·p interpolation between the k-points): 28 s on 4 vCPUs (AMD EPYC).", "r²SCAN+rVV10 single point with independent-particle optics (9 atoms, 4×4×4 k-mesh, 1 k-point for the optics, 27 empty bands): 22 s on 4 vCPUs (AMD EPYC).", "Together these used 6.8 vCPU-minutes."]}}